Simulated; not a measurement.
{"step": "Ti(CH3)2Cp2* → Ti(CH3)Cp2* + CH3*", "abbreviations": {"Cp": "cyclopentadienyl, C5H5"}, "face": "Al₃Ti(110)", "about": "Part of a network of reactions for the thermal atomic layer deposition of Al3Ti on itself. The slab was cut from the crystal at rev-vdW-DF2's lattice (a = 3.833, c = 8.610 Å), and is 8.1 Å thick, with its lowest 57% of atoms held and Al outermost. In rev-vdW-DF2 it had the lowest surface energy of 23 endings of 9 low-index faces that aren't polar, each in its smallest cell, at chemical potentials midway between those of the film's equilibria with its two neighbouring solids. In rev-vdW-DF2's tests of this slab with Cl, CO and an adatom, a finer k-mesh than the energies' moved an energy of adsorption by up to 0.03 eV (1.9%), a wider cell (where the site was the same) by 0.007 eV (0.5%), and more held layers by 0.07 eV (4.5%), where the percentages are of those energies' mean size.", "method": "Plane-wave PAW DFT in our DFT code. rev-vdW-DF2 made the structures and vibrations, from starts that learned potentials proposed, and r²SCAN+rVV10, optB88-vdW and RPBE are single points on those structures. optB88-vdW is close kin to rev-vdW-DF2, so their agreement shows little, and RPBE has no dispersion, so it binds large fragments too weakly. A star marks what is adsorbed. Each fragment is alone in its cell on a clean face, where a film that grows is crowded and rough. Energies are electronic, with no zero-point energy unless they say so. The slab is Al88Ti24, with its lowest 64 atoms held, in a cell of 1.87 nm² by 27.5 Å, with a dipole correction. Its k-mesh is 2×2 shifted for structures and 2×2 shifted for energies, which are extrapolated from a Gaussian smearing of 0.2 eV. Each energy had a search for lower electronic states. rev-vdW-DF2's also tested for a magnet, and the other methods have spin only where it found one. Wavenumbers are with the slab held still, so by the reduced mass the stretch of a bond to one of its atoms is too low, by up to about half where that atom is much the lighter. Reactants and products are each at their lowest found, and apart, from runs that aren't among those timed here. For a metal complex that any cycle doses, a whole silane, H2, O2, O3 and N2O, that is only among the forms in which it lands from the gas. Free molecules and solids were relaxed in rev-vdW-DF2 too, in cells and meshes of their own, and each method has one cutoff for them and the slab. Atoms count as bonded within 1.22 times the sum of their covalent radii plus 0.1 Å, and hollows of different stacking aren't told apart.", "search": "The learned potential PET-MAD began 18 scans and 40 guesses with the bonds half made, and refined the lowest, which it also tried at 24 other places. Another learned potential climbed from 32 copies of the lowest tops. DFT tried 1 of the lowest paths, and a lower one may exist. Moves between sites and conformers are taken to be faster than the step. One calculator jumped between all these structures, which is the likely cause of any warning on its trajectory's energy.", "known_errors": ["Against 15 barriers of small molecules on Ru, Rh, Ir and NiAl, derived from measurements (three are those of functionals that match molecular beams, one of them RPBE), the mean absolute error was 0.41 eV (46% of the mean size) in rev-vdW-DF2, 0.50 (55%) in r²SCAN+rVV10, 0.35 (39%) in optB88-vdW and 0.16 (18%) in RPBE. On average rev-vdW-DF2 put the 7 from the gas 0.56 eV (77%) too low, the 5 splittings on the surface 0.29 eV (31%) too low and the 3 recombinations 0.28 eV (22%) too high. In rev-vdW-DF2, 29 differences between them of over 0.2 eV (0.87 on average) were 58% off, and 86% had the right sign. So rev-vdW-DF2 missed our pass mark (0.2 eV and 25%, with differences under 50% off and 85% right in sign). RPBE met it. Trends between faces are barely tested. No measured case had a halogen, a precursor or a large ligand, or was on Mo or a silicide.", "In all 26 whole reactions that were checked against tabulated enthalpies (of metal halides, carbonyls and RuO₄), all four methods put the way from the gaseous precursor to the film too far uphill, by a mean 1.6 to 1.9 eV a molecule (47% to 57% of the mean size). Their spread doesn't show this error, and how it's shared among the steps is unknown.", "A random 162 steps were searched again on PET-MAD alone, about three times as hard and from another seed. In rev-vdW-DF2 its top was over 0.1 eV lower (about 14% of a typical barrier) in 24, and that much higher in 11. Only 10 of the lower ones were converged saddles that lead to the products, and those were at most 0.5 eV lower.", "As a test of the program alone, VASP made r²SCAN+rVV10 single points on the same structures for 1099 steps of smaller fragments without spin. Its barriers differed from our DFT code's by a mean 0.004 eV (0.6% of their mean size), and by at most 0.03."], "outcome": "The top is a saddle that was converged on DFT's forces, with a negative curvature along its mode. DFT relaxations from its two sides gave the structures before and after it. Those could stop at 0.05 eV/Å, so either may be a shelf and no true minimum. The Ti–C distance is already 2.88 Å in the minimum before this saddle, which is past what counts as a bond. ", "top_above_the_reactants_eV": {"rev-vdW-DF2": 0.26, "r²SCAN+rVV10": 0.1, "optB88-vdW": 0.22, "RPBE": 0.22, "range": "0.16 eV, 80% of their mean size (0.16 eV without RPBE)"}, "top_above_the_free_molecule_eV": {"rev-vdW-DF2": -0.39, "r²SCAN+rVV10": -0.58, "optB88-vdW": -0.52, "RPBE": 0.4, "range": "0.98 eV, 207% of their mean size (0.19 eV without RPBE)", "signs": "differ, but only by RPBE's"}, "reaction_energy_eV": {"rev-vdW-DF2": -0.39, "r²SCAN+rVV10": -0.26, "optB88-vdW": -0.34, "RPBE": 0.06, "range": "0.45 eV, 171% of their mean size (0.13 eV without RPBE)", "signs": "differ, but only by RPBE's"}, "rates": {"about": "By transition-state theory, at kT/h over the highest in free energy of the top and the two sides, with no tunnelling, diffusion or count of equivalent paths. Where two fragments meet, a constant is per site, and is to be multiplied by both coverages. The adsorbate's atoms vibrate harmonically on a rigid slab, with imaginary modes and those under 50 cm⁻¹ raised to that, which understates the entropy of what is loosely bound.", "°C": [200, 300, 400], "forward": {"rev-vdW-DF2_zero_point_change_to_the_top_eV": -0.07, "rev-vdW-DF2_prefactor_over_the_top_at_300_°C_per_s": "1.2e+13", "log10_rate_constant_per_s": {"rev-vdW-DF2": [10.9, 11.4, 11.7], "r²SCAN+rVV10": [12.6, 12.8, 12.9], "optB88-vdW": [11.3, 11.7, 11.9], "RPBE": [11.4, 11.8, 12.0], "range": [1.7, 1.4, 1.2], "range_without_RPBE": [1.7, 1.4, 1.2]}}, "backward": {"rev-vdW-DF2_zero_point_change_to_the_top_eV": -0.03, "rev-vdW-DF2_prefactor_over_the_top_at_300_°C_per_s": "6.7e+12", "log10_rate_constant_per_s": {"rev-vdW-DF2": [6.1, 7.3, 8.2], "r²SCAN+rVV10": [9.3, 10.0, 10.4], "optB88-vdW": [7.1, 8.2, 8.9], "RPBE": [11.4, 11.7, 11.9], "range": [5.3, 4.4, 3.7], "range_without_RPBE": [3.2, 2.7, 2.2]}}, "from_the_gas": {"about": "Of an ideal gas that is trapped at every collision, and then either leaves or takes this step, on 15 sites a nm².", "collisions_per_site_and_s_at_10_Pa": [5600.0, 5100.0, 4700.0], "log10_chance_per_collision": {"rev-vdW-DF2": [-0.4, -0.8, -1.2], "r²SCAN+rVV10": [0.0, 0.0, -0.2], "optB88-vdW": [0.0, -0.1, -0.4], "RPBE": [-8.6, -7.7, -7.1], "range": [8.6, 7.7, 6.9], "range_without_RPBE": [0.4, 0.8, 1.0]}}}, "in_rev-vdW-DF2": {"apart": {"Ti(CH3)2Cp2*": "no bond to the slab", "Ti(CH3)Cp2*": "Ti to 2 Al; C to 1 Al", "CH3*": "C to 1 Al"}, "along_the_path": {"before": {"eV_against_the_top_on_the_structures_mesh": -0.05, "parting_Ti1–C6_Å": 2.88, "bonded": "C to 1 Al (×2)"}, "top": {"eV_against_the_top_on_the_structures_mesh": 0.0, "parting_Ti1–C6_Å": 3.38, "bonded": "C to 1 Al (×2)"}, "after": {"eV_against_the_top_on_the_structures_mesh": -0.08, "parting_Ti1–C6_Å": 4.17, "bonded": "C to 1 Al (×2)"}}, "at_the_top": {"bonds_to_the_slab_Å": {"C2–Al(s)": [2.09], "C6–Al(s)": [2.04]}, "own_bonds_Å": {"Ti1–C2": 2.51, "Ti1–C10": 2.37, "Ti1–C12": 2.39, "C10–C12": 1.41, "Ti1–C14": 2.35, "C12–C14": 1.42, "Ti1–C16": 2.33, "C14–C16": 1.42, "Ti1–C18": 2.35, "C10–C18": 1.43, "C16–C18": 1.42, "Ti1–C20": 2.34, "Ti1–C22": 2.37, "C20–C22": 1.43, "Ti1–C24": 2.4, "C22–C24": 1.41, "Ti1–C26": 2.36, "C24–C26": 1.42, "Ti1–C28": 2.33, "C20–C28": 1.42, "C26–C28": 1.42}, "bader_charge_e": -0.86, "bader_charges_e": {"Ti1": 1.5, "C2": -0.71, "C6": -0.62, "C10": -0.15, "C12": -0.12, "C14": -0.15, "C16": -0.15, "C18": -0.14, "C20": -0.14, "C22": -0.15, "C24": -0.12, "C26": -0.16, "C28": -0.15}, "work_function_eV": {"clean": 4.31, "with_it": 3.35}, "moment_of_the_cell_μB": 1.08, "largest_move_of_a_slab_atom_Å": 0.28, "wavenumbers_cm-1": "82i 31 46 51 54 58 67 68 81 104 149 161 190 214 231 258 274 285 323 359 405 418 434 588 592 593 597 600 634 644 766 772 783 786 794 802 812 820 827 828 829 832 875 888 895 901 998 1001 1010 1014 1048 1051 1057 1059 1080 1121 1122 1247 1251 1326 1345 1353 1356 1359 1366 1366 1387 1417 1420 1430 1433 2804 2915 2954 3006 3040 3077 3108 3113 3121 3132 3137 3141 3145 3147 3159 3168", "structure_Å": "Ti1 0.00 0.00 4.38; C2 -1.20 -0.48 2.23; H3 -1.81 0.40 2.41; H4 -0.12 -0.29 2.12; H5 -1.46 -1.36 2.84; C6 1.18 2.40 2.31; H7 0.76 1.43 2.67; H8 0.58 3.22 2.75; H9 2.20 2.48 2.70; C10 -1.54 0.12 6.19; H11 -1.82 -0.77 6.75; C12 -2.20 0.63 5.05; H13 -3.07 0.20 4.57; C14 -1.50 1.79 4.61; H15 -1.75 2.39 3.74; C16 -0.41 2.01 5.49; H17 0.31 2.82 5.43; C18 -0.44 0.98 6.47; H19 0.25 0.88 7.30; C20 1.68 -0.95 5.71; H21 1.81 -0.66 6.74; C22 0.87 -2.03 5.25; H23 0.27 -2.69 5.87; C24 1.02 -2.11 3.84; H25 0.53 -2.83 3.19; C26 1.88 -1.06 3.43; H27 2.18 -0.85 2.40; C28 2.30 -0.34 4.58; H29 2.98 0.50 4.60; Al(s) -1.48 -0.95 0.21; Al(s) 1.17 2.39 0.28"}}, "notes": ["Ti(CH3)2Cp2* is taken as it lands from the gas, with no full bond from its Ti to the slab. A form with one may be much lower, and may be the one in which it lands on another face.", "Whatever has over nine atoms other than H is in a wider cell than the rest. Each energy is taken against its own cell's clean slab.", "In RPBE the reactant lies above the free molecule at this structure, so that method's rates here mean little."], "doubts": ["Some of these results are doubtful; see the notes after them."], "notes_on_the_results": {"doubts": ["The top has a moment in r²SCAN+rVV10 that differs from rev-vdW-DF2's by over 2 μB, so that energy may include the slab's own magnetism.", "On PET-MAD the molecule broke as it landed in 21 of 112 tries, so it probably also has a faster way to split than this one."]}, "run_times": ["a search for a fragment's poses with the learned potential PET-MAD (141 atoms): 1,487 s on 16 vCPUs (AMD EPYC).", "a search for a step's saddles with the learned potential PET-MAD (141 atoms): 2,637 s on 16 vCPUs (Intel Xeon).", "rev-vdW-DF2 search for a saddle and its ends in our DFT code, with the learned potential PET-MAD choosing the steps, 2 runs (141 atoms): 3,108 to 7,223 s each on 16 vCPUs (Intel Xeon).", "rev-vdW-DF2 relaxation of a slab in our DFT code (112 atoms): 39 s on 16 vCPUs (AMD EPYC).", "rev-vdW-DF2 single point on a slab in our DFT code, with a search for lower electronic states, 3 runs (112 to 141 atoms): 21 to 496 s each on 16 vCPUs (AMD EPYC, Intel Xeon).", "r²SCAN+rVV10 single point on a slab in our DFT code, with a search for lower electronic states, 2 runs (112 to 141 atoms): 121 to 1,060 s each on 16 vCPUs (AMD EPYC).", "optB88-vdW single point on a slab in our DFT code, with a search for lower electronic states, 2 runs (112 to 141 atoms): 41 to 161 s each on 16 vCPUs (AMD EPYC).", "RPBE single point on a slab in our DFT code, with a search for lower electronic states, 2 runs (112 to 141 atoms): 27 to 99 s each on 16 vCPUs (AMD EPYC).", "searches for saddles and their ends with a learned potential, and not DFT (141 atoms): 16 s on one shared H100.", "rev-vdW-DF2 force constants of an adsorbate by finite differences in our DFT code, 5 runs (141 atoms): 1,169 to 5,125 s each on 16 vCPUs (AMD EPYC, Intel Xeon)."]}